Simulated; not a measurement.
{"reaction": "MoO2Br2 → MoO2Br + Br", "what": "Loss of Br from dibromodioxomolybdenum as a radical, in the gas", "about": "Each species is calculated as one uncharged molecule in vacuum, in its lowest form found, whatever its form in a real solid, liquid or vapour. Molecules are chosen to fill series, and some have never been made.", "series": ["Loss of Br from MO2Br2 as a radical, in the gas", "Loss of X from MoO2X2 as a radical, in the gas", "Loss of Br from MoBrₙO₄₋ₙ as a radical, in the gas"], "method": {"program": "The DFT code, in Gaussian basis sets, with all electrons and scalar relativity (X2C).", "structures": "Shapes, conformers and spins were searched with the learned potential OrbMol-v2. The lowest few of each spin were then relaxed in PBE0-D3(BJ), which also gave the harmonic vibrations. That used x2c-TZVPPall on C and H, and the energies' basis on other atoms.", "energies": "Single points on those structures, each with a search for lower electronic states, in x2c-TZVPPall (quadruple zeta from K on) with added diffuse functions, and with no counterpoise correction. Open shells are unrestricted, and so is a singlet where that lowers it. Each species has the spin that is lowest in ωB97M-V, which is the main method. ωB97M(2) is a double hybrid. Its second-order term can fail badly for a partly filled d shell, above all in the first row.", "CCSD(T)": "On restricted Hartree–Fock orbitals, in x2c-TZVPPall, plus MP2's change on going to x2c-QZVPPall with added diffuse functions. Hf to Hg instead have cc-pwCVTZ-PP and cc-pwCVQZ-PP, with core potentials. The valence is correlated, with any shells just under it, and the rest is frozen. It isn't extrapolated to a complete basis.", "thermal_terms": "An ideal gas at 1 bar, of rigid rotors with PBE0-D3(BJ)'s unscaled harmonic vibrations. The entropy of modes under about 100 cm⁻¹ is damped by Grimme's formula. Only one conformer counts, so entropies and free energies of floppy molecules are rough. All the methods share these terms, and the spin–orbit shift.", "charges_and_bond_orders": "Intrinsic charges and spin populations come from the DFT code's own form of intrinsic atomic orbitals, and bond orders are Wiberg–Mayer indices in similar orbitals.", "spin_orbit_coupling": "Its shift is that of self-consistent two-component PBE0, in a triple-zeta basis with spin–orbit core potentials on heavy atoms. A light degenerate radical has its first-order lowering instead, and a free F, Cl or Br atom has its hydride's shift plus that lowering (an atom's from the DFT code's built-in PBE atom)."}, "check_against_measurements": "On 30 measured transition metals' bond enthalpies (nearly all to F, Cl or methyl, and none of them to Zr or Hf), ωB97M-V is off by a mean of 18 kJ/mol (4.8%), and passes the marks that were set beforehand. Its changes between like molecules are 23% off, and 47 of the 49 clear ones have the right sign. The other methods' mean errors are PBE0-D3(BJ) 3.7%, r²SCAN-D4 6.2%, ωB97M(2) 5.3%, CCSD(T) 3.8% on 25. CCSD(T)'s leaves out 1 case with a free Cu atom or opposed spins, withheld by a rule made after this check showed that such values can be far off.", "check_of_the_search": "Of 139 random reactions that were searched again, with 2.5 times the effort and other random starts, 0 of 263 species and 2 of 32 saddles came out over 4 kJ/mol lower. The largest fall in a barrier was 41 kJ/mol (13%). The reaction enthalpies moved by a mean of 0.1 kJ/mol (0.04%). That leaves out 1 whose repeat hadn't ended.", "products_less_reactants": {"enthalpy_at_298_K_kJ_per_mol": {"ωB97M-V": 329.2, "PBE0-D3(BJ)": 350.4, "r²SCAN-D4": 367.1, "ωB97M(2)": 354.9, "CCSD(T)": 346.5}, "agreement": "The 5 values agree on its sign. They span 38 kJ/mol, or 12% of ωB97M-V's.", "its_parts_kJ_per_mol": {"ωB97M-V electronic energy": 347.2, "spin–orbit shift": -15.5, "PBE0-D3(BJ) zero-point energy": -4.7, "heating to 298 K": 2.2}, "PBE0-D3(BJ)_entropy_at_298_K_J_per_mol_K": 148, "ωB97M-V_Gibbs_energy_at_1_bar_kJ_per_mol": {"298 K": 285, "500 K": 255, "700 K": 225}, "D3(BJ)_dispersion's_part_of_PBE0's_value_kJ_per_mol": 8.4}, "the_broken_bond_in_PBE0-D3(BJ)": {"ligand": "Br", "distances_Å": {"Mo–Br": 2.392}, "bond_order": 0.88, "relaxed_force_constant_N_per_m": 239, "ligand's_intrinsic_charge_e": -0.29, "ligand's_Bader_charge_e": -0.43, "electronic_energy_to_part_the_unrelaxed_fragments_kJ_per_mol": 379, "their_relaxation_afterwards_kJ_per_mol": {"the rest": -11, "the ligand": 0}}, "ceilings_on_the_rate": {"method": "A rough ceiling, as no path was searched: the equilibrium constant, times the rate at which the two products would rejoin if every collision of hard spheres 5 Å across did so, and at most kT/h. A barrier to rejoining, a change of spin or the need to line up makes the real rate lower, perhaps by powers of ten. It's the forward rate alone, in the high-pressure limit, so a small molecule at a reactor's pressure can be far slower, and a surface far faster. The rates aren't checked against measurements, and an error of 10 kJ/mol changes one 8-fold at 300 °C. The methods share their entropies, whose error can be tenfold too, and isn't in the spread.", "200 °C": {"log10_of_the_rate_per_s": {"ωB97M-V": -18.9, "PBE0-D3(BJ)": -21.2, "r²SCAN-D4": -23.1, "ωB97M(2)": -21.7, "CCSD(T)": -20.8}, "spread_across_methods_in_powers_of_ten": 4.2, "in_ωB97M-V": {"set_by": "the products' parting", "ΔH_kJ_per_mol": 329, "log10_of_the_prefactor_of_exp(−ΔH/RT)_per_s": 17.4}}, "300 °C": {"log10_of_the_rate_per_s": {"ωB97M-V": -12.6, "PBE0-D3(BJ)": -14.5, "r²SCAN-D4": -16.0, "ωB97M(2)": -14.9, "CCSD(T)": -14.1}, "spread_across_methods_in_powers_of_ten": 3.5, "in_ωB97M-V": {"set_by": "the products' parting", "ΔH_kJ_per_mol": 329, "log10_of_the_prefactor_of_exp(−ΔH/RT)_per_s": 17.4}}, "400 °C": {"log10_of_the_rate_per_s": {"ωB97M-V": -8.1, "PBE0-D3(BJ)": -9.8, "r²SCAN-D4": -11.1, "ωB97M(2)": -10.1, "CCSD(T)": -9.5}, "spread_across_methods_in_powers_of_ten": 2.9, "in_ωB97M-V": {"set_by": "the products' parting", "ΔH_kJ_per_mol": 328, "log10_of_the_prefactor_of_exp(−ΔH/RT)_per_s": 17.3}}}, "species": [{"species": "MoO2Br2", "name": "dibromodioxomolybdenum", "formula": "Br2MoO2", "spin": "singlet", "starts_relaxed": {"by the learned potential": 16, "by DFT, until clearly higher": 3}, "in_PBE0-D3(BJ)": {"bonds_to_the_centre": [{"ligand": "O", "count": 2, "distances_Å": {"Mo–O": 1.66}, "bond_order": 1.88, "relaxed_force_constant_N_per_m": 871, "ligand's_intrinsic_charge_e": -0.46}, {"ligand": "Br", "count": 2, "distances_Å": {"Mo–Br": 2.392}, "bond_order": 0.88, "relaxed_force_constant_N_per_m": 239, "ligand's_intrinsic_charge_e": -0.29}], "angles_degrees": {"Br–Mo–Br": [112], "Br–Mo–O": [109, 110], "O–Mo–O": [107]}, "centre's_charge_e": {"intrinsic": 1.49, "Bader": 2.37}, "dipole_moment_D": 1.44, "highest_filled_level_eV": -9.21, "orbital_gap_eV": 5.38, "zero_point_energy_kJ_per_mol": 22.5, "entropy_at_298_K_J_per_mol_K": 359, "strongest_harmonic_infrared_bands_[cm⁻¹,km/mol]": [[265, 7], [360, 82], [393, 6], [1031, 167], [1069, 133]], "atoms_Å": "Mo 0.000 0.000 0.000; O -0.206 1.247 -1.077; O -0.878 0.382 1.357; Br 2.315 -0.191 0.568; Br -0.840 -2.025 -0.954"}}, {"species": "MoO2Br", "name": "bromodioxomolybdenum", "formula": "BrMoO2", "spin": "doublet", "⟨S²⟩_in_ωB97M-V": 0.755, "starts_relaxed": {"by the learned potential": 16, "by DFT, until clearly higher": 5}, "in_PBE0-D3(BJ)": {"bonds_to_the_centre": [{"ligand": "O", "count": 2, "distances_Å": {"Mo–O": 1.671}, "bond_order": 1.92, "relaxed_force_constant_N_per_m": 826, "ligand's_intrinsic_charge_e": -0.51}, {"ligand": "Br", "count": 1, "distances_Å": {"Mo–Br": 2.402}, "bond_order": 0.86, "relaxed_force_constant_N_per_m": 227, "ligand's_intrinsic_charge_e": -0.36}], "angles_degrees": {"Br–Mo–O": [118], "O–Mo–O": [112]}, "centre's_charge_e": {"intrinsic": 1.38, "Bader": 2.1}, "centre's_intrinsic_spin_population": 0.99, "dipole_moment_D": 2.1, "highest_filled_level_eV": -7.53, "orbital_gap_eV": 3.66, "zero_point_energy_kJ_per_mol": 17.7, "entropy_at_298_K_J_per_mol_K": 332, "strongest_harmonic_infrared_bands_[cm⁻¹,km/mol]": [[117, 19], [266, 17], [379, 19], [1000, 231], [1053, 114]], "atoms_Å": "Mo 0.000 0.000 0.000; O 0.395 -1.053 -1.235; O -0.291 1.541 -0.577; Br -1.414 -0.820 1.760"}}, {"species": "Br", "name": "bromine atom", "formula": "Br", "smiles": "[Br]", "spin": "doublet", "⟨S²⟩_in_ωB97M-V": 0.752}], "run_times": ["search over shapes, conformers and spins, with the learned potential OrbMol-v2, 2 runs (4 to 5 atoms): 14 to 19 s each on 4 vCPUs (AMD EPYC).", "PBE0-D3(BJ) relaxations and vibrations, in the DFT code, 3 runs (1 to 5 atoms): 7 to 649 s each on 4 vCPUs (AMD EPYC, Intel Xeon).", "single points in four functionals, with PBE0's charges and bond orders, in the DFT code, 3 runs (1 to 5 atoms): 12 to 92 s each on 4 vCPUs (AMD EPYC, Intel Xeon).", "PBE0 single points without and with spin–orbit coupling, in the DFT code, 3 runs (2 to 5 atoms): 3 to 34 s each on 4 vCPUs (AMD EPYC).", "CCSD(T) in a triple-zeta basis, and MP2 in a quadruple-zeta one, in the DFT code (5 atoms): 27 s on 16 vCPUs (AMD EPYC).", "CCSD(T) in a triple-zeta basis, and MP2 in a quadruple-zeta one, in the DFT code (4 atoms): 113 s on 8 vCPUs (AMD EPYC).", "CCSD(T) in a triple-zeta basis, and MP2 in a quadruple-zeta one, in the DFT code (1 atoms): 4 s on 4 vCPUs (AMD EPYC).", "PBE0-D3(BJ) single points of the two unrelaxed fragments, in the DFT code (4 atoms): 10 s on 4 vCPUs (AMD EPYC)."]}